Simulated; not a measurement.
{"formula": "C2H4Cl2", "space_group": "Pnma", "property": "spin–orbit splittings at the band edges", "method": {"name": "r²SCAN with spin–orbit coupling", "program": "dft", "known_error": "In our tests on 11 semiconductors with no atom heavier than tellurium, r²SCAN's split-off energies were typically 5% under the measured ones (in Carrier and Wei, arXiv:cond-mat/0403409), while its gaps are usually too narrow, and its spin splittings have had only one test against measurement (Sakano et al., arXiv:1205.3005)."}, "notes": ["The bands, and so the gap, were made self-consistent with spin–orbit coupling, with no atom moved.", "The crystal has an inversion, which with time reversal keeps every level twofold, so no band's spins are split.", "The remaining notes are on the crystal's structure and ground state.", "In a crystal of molecules, the gap in r²SCAN+rVV10 was typically 35 to 45% narrower than by G₀W₀ in our tests."], "structure": {"cell": {"a": 7.489, "b": 9.211, "c": 5.754}, "sites": [["C", "4c", 0.0659, 0.25, 0.0924], ["C", "4c", 0.1769, 0.25, 0.8754], ["H", "4c", 0.3189, 0.25, 0.9185], ["H", "4c", 0.4226, 0.25, 0.4393], ["H", "8d", 0.1457, 0.1535, 0.7732], ["Cl", "8d", 0.1099, 0.0915, 0.2649]], "relaxed_in": "r²SCAN+rVV10", "starting_structure": "a measured one from the Crystallography Open Database"}, "values": {"r²SCAN_gap_without_the_coupling_eV": 5.7, "r²SCAN_gap_with_the_coupling_eV": 5.69, "valence_top_at": "Γ", "conduction_bottom_at": "Γ", "valence_spin_splitting_meV": 0, "valence_spin_splitting_coefficient_α_eV_Å": 0, "conduction_spin_splitting_meV": 0, "conduction_spin_splitting_coefficient_α_eV_Å": 0}, "ground_state": {"method": "r²SCAN+rVV10", "program": "dft", "energy_above_hull_meV_per_atom": 91, "magnetic_order": "none"}, "notes_on_the_results": {"notes": ["Without the coupling, neither edge is a threefold level that lies clear of the other bands, so no split-off energy is given.", "The remaining notes are on the crystal's structure and ground state.", "Its volume ends 6% smaller than in the measured structure from which it began. The calculation leaves out thermal and zero-point expansion."]}, "run_times": {"this_property": ["r²SCAN single point (32 atoms, 24 k-points): 10 s on 4 vCPUs (AMD EPYC).", "r²SCAN single point (32 atoms, 96 k-points): 7 s on 16 vCPUs (AMD EPYC).", "r²SCAN single point with band energies (32 atoms, 24 k-points, bands at 54 k-points): 8 s on 16 vCPUs (AMD EPYC).", "r²SCAN single point with band energies (32 atoms, 24 k-points, bands at 4 k-points): 12 s on 4 vCPUs (AMD EPYC).", "r²SCAN+SOC single point with band energies (32 atoms, 24 k-points, with a search for the band edges over many further k-points): 12 s on 16 vCPUs (AMD EPYC).", "Together these used 8.7 vCPU-minutes."]}}